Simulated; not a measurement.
{"formula": "HoTi2Ga4", "space_group": "I4/mmm", "property": "electric field gradients and quadrupole couplings", "method": {"name": "r²SCAN", "program": "our DFT code", "known_error": "In our tests on 74 crystals, none a known magnet or with a U, 83 quadrupole couplings lay typically 10% from the measured ones, but small ones can be far off, and in four salts with nearly degenerate d orbitals Fe's Mössbauer splittings were mostly 1.6 to 3 times too large."}, "notes": ["The gradients are for atoms at rest. Vzz is the tensor's principal value of largest size. A coupling is the size of eQVzz/h, for the isotope's tabulated quadrupole moment Q (Stone, IAEA, INDC(NDS)-0833, 2021).", "The gradients are those of the magnetic state, whose order, uneven filling of the orbitals or slight distortion can give a site a gradient or an asymmetry that the structure's symmetry forbids. Where it makes a site's atoms differ, the largest is given. An NQR line leaves out the hyperfine field of that order, which would split it.", "In our tests on five metals of lanthanides with 4f in the core, each relaxed in both codes, our DFT code's and VASP's gradients at atoms other than the lanthanide and Pt differed by up to a quarter, and small ones and their asymmetries by more.", "Any hyperfine field from the 4f moments of Ho is left out.", "The remaining notes are on the crystal's structure and ground state.", "Ho is calculated as trivalent, with its 4f electrons held in the core, so their moment and levels are left out. Its PAW file is pslibrary's, regenerated with an added f projector that was set by agreement with VASP.", "r²SCAN can give a metal moments that are too large, or that the real one lacks, and can choose the wrong order."], "caution": "Some of these results are doubtful; see the notes after them.", "structure": {"cell": {"a": 6.659, "c": 5.534}, "sites": [["Ho", "2a", 0, 0, 0], ["Ti", "4d", 0, 0.5, 0.25], ["Ga", "8h", 0.3053, 0.3053, 0]], "relaxed_in": "r²SCAN", "starting_structure": "a calculated one from the Materials Project"}, "values": {"sites": {"Ho": {"Vzz_1e21_V_per_m2": null}, "Ti": {"Vzz_1e21_V_per_m2": -2.46, "asymmetry": 0.0, "isotope": "49Ti", "quadrupole_coupling_size_MHz": 14.7, "highest_NQR_line_MHz": 3.15}, "Ga": {"Vzz_1e21_V_per_m2": -6.55, "asymmetry": 0.38, "Vzz_axis": "at right angles to c", "isotope": "69Ga", "quadrupole_coupling_size_MHz": 27.1, "highest_NQR_line_MHz": 13.9}}}, "ground_state": {"method": "r²SCAN", "program": "our DFT code", "energy_above_hull_meV_per_atom": 13, "magnetic_order_without_4f_moments": "antiferromagnetic"}, "notes_on_the_results": {"notes": ["In 10²¹ V/m², Vzz comes out as +15.9 (asymmetry 0.00) at Ho. That isn't given as a value, since the 4f electrons are frozen as a round shell, which leaves out their own gradient.", "By Löwdin's projections, Ga's p orbital along the axis of Vzz holds 0.89 electrons, and the two across it 0.76 each on average. These counts move charge from anions to cations, so they compare only between sites with like neighbours, and to about 0.03 electron. In our tests an imbalance of under 0.2 electron followed the gradient poorly.", "At Ti, a coarser mesh of k-points may change the gradient by up to a quarter, or by 0.04 × 10²¹ V/m² where it is small."]}, "run_times": {"this_property": ["Our DFT code, r²SCAN single point with electric field gradients, 2 runs (14 atoms, spin-polarised): 39 s (360 k-points) and 61 s (768 k-points) on 16 vCPUs (AMD EPYC).", "Our DFT code, r²SCAN single point (14 atoms, 360 k-points, spin-polarised): 49 s on 16 vCPUs (AMD EPYC).", "Together these used 40 vCPU-minutes."]}}